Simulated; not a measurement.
{"material": "amorphous Ba₂In₂O₅ on 4H-SiC", "family": "amorphous insulators on GaN and silicon carbide", "design": {"channel": "4H-SiC", "host": "In", "guest": "Ba", "share": 0.5, "nitrogen": 0}, "what": "one cell of amorphous Ba₂In₂O₅", "formula": "Ba22In22O55", "method": "Quenched from the melt with the learned potential PET-MAD, which also gave the vibrations, and relaxed with its cell in r²SCAN (our DFT code). The gap with vibrations is from one snapshot, so its difference from the gap at rest is noisy. A gap is at Γ. It passes over one filled level for every 20 anions, and up to as many empty ones that are spread over fewer than ten atoms. The optical permittivity is from r²SCAN in VASP.", "check_against_measurements": {"summary": "Barriers for holes were compared with 18 photoemission values from three groups, mostly of simple oxides on GaN. A change of insulator within one group's values was 0.63 eV off, against 1.03 eV for predicting no change, but among the metal oxides alone it was hardly better than predicting no change. Barriers for electrons failed the same check (1.6 eV off, no better than no change), and oxynitrides, the interface's own dipole and the other properties are unchecked.", "properties": {"barrier for holes": {"bar": "missed, with an error in a change of 0.63 eV, where 0.5 was allowed and predicting no change gives 1.03", "least_change_taken_as_resolved": "0.65 eV"}}, "failed": {"barrier for electrons": "an error in a change of 1.63 eV, against a bar of 0.50 and 1.60 for predicting no change"}}, "caveats": ["The hybrid's gaps of these glasses can miss those of real films by about 2 eV either way. Silica's is 9.9 eV against a measured 8.9 (Afanas'ev and Stesmans, 2000), and MgO's barriers on GaN are 2.3 eV for holes and 0.1 for electrons, against a measured 1.2 and 2.8 (Supardan and colleagues, 2019)."], "caution": "Some of these results are doubtful; see the notes after them.", "quench_ps": 13.8, "partly_crystallised": false, "density_g_cm3": 5.752, "optical_permittivity_zz": 3.758, "gap_ev": {"r2scan": 2.188, "hse06": 3.111, "dielectric_dependent_pbe0": 3.971, "dielectric_dependent_pbe0_with_vibrations": 3.763}, "cations": {"Ba": {"anions_around": 5.818, "median_bond_angstrom": 2.713}, "In": {"anions_around": 4.909, "median_bond_angstrom": 2.14}}, "largest_force_left_ev_angstrom": 0.034, "structure_from_learned_potential": {"lattice_angstrom": [[12.323, 0.0, 0.0], [0.0, 12.323, 0.0], [0.0, 0.0, 12.323]], "sites_fractional": [["O", 0.8001, 0.548, 0.3506], ["In", 0.3525, 0.7904, 0.0209], ["O", 0.9486, 0.9612, 0.1596], ["O", 0.0975, 0.7215, 0.7699], ["Ba", 0.5516, 0.7359, 0.7752], ["In", 0.1557, 0.459, 0.3095], ["O", 0.5261, 0.5456, 0.7577], ["Ba", 0.2212, 0.0581, 0.4383], ["O", 0.4041, 0.8315, 0.6359], ["O", 0.4504, 0.3861, 0.5639], ["Ba", 0.6373, 0.9793, 0.1717], ["O", 0.3679, 0.3791, 0.1172], ["In", 0.9686, 0.3831, 0.0951], ["O", 0.6936, 0.7852, 0.1764], ["O", 0.0691, 0.7454, 0.0106], ["Ba", 0.7068, 0.7359, 0.3768], ["Ba", 0.4736, 0.2008, 0.641], ["Ba", 0.0774, 0.2767, 0.5338], ["O", 0.2701, 0.5609, 0.3734], ["Ba", 0.1319, 0.8615, 0.2087], ["O", 0.9428, 0.1508, 0.6937], ["O", 0.7944, 0.9775, 0.3782], ["In", 0.3471, 0.9263, 0.7605], ["Ba", 0.3284, 0.4647, 0.7117], ["O", 0.3461, 0.3214, 0.8584], ["O", 0.9905, 0.5159, 0.983], ["O", 0.1163, 0.938, 0.585], ["O", 0.8801, 0.2951, 0.9694], ["O", 0.2302, 0.9158, 0.0356], ["In", 0.2403, 0.3527, 0.0053], ["In", 0.672, 0.496, 0.2415], ["O", 0.2091, 0.0667, 0.2245], ["Ba", 0.4176, 0.4163, 0.3626], ["O", 0.9049, 0.5519, 0.7582], ["O", 0.4884, 0.7017, 0.9702], ["O", 0.0489, 0.5582, 0.2132], ["In", 0.1197, 0.2087, 0.2387], ["O", 0.3821, 0.1385, 0.0003], ["O", 0.7377, 0.7153, 0.9134], ["In", 0.067, 0.5697, 0.8319], ["Ba", 0.8427, 0.3346, 0.3593], ["Ba", 0.5841, 0.1683, 0.374], ["Ba", 0.6057, 0.1487, 0.8818], ["O", 0.9788, 0.6657, 0.5279], ["O", 0.2085, 0.9972, 0.8201], ["O", 0.7496, 0.1633, 0.2454], ["In", 0.9597, 0.6071, 0.3592], ["O", 0.7702, 0.8478, 0.6025], ["Ba", 0.1918, 0.7393, 0.576], ["In", 0.6342, 0.7057, 0.0466], ["O", 0.0177, 0.1309, 0.378], ["O", 0.4171, 0.0788, 0.4964], ["O", 0.6048, 0.2991, 0.0271], ["In", 0.9645, 0.5131, 0.6007], ["O", 0.3128, 0.7908, 0.8536], ["O", 0.9508, 0.764, 0.3059], ["O", 0.9634, 0.2188, 0.1746], ["In", 0.7587, 0.2445, 0.093], ["Ba", 0.889, 0.7595, 0.1065], ["O", 0.6773, 0.2983, 0.7431], ["O", 0.9987, 0.9371, 0.8355], ["O", 0.4393, 0.8889, 0.1322], ["Ba", 0.4717, 0.4901, 0.9668], ["O", 0.2911, 0.8579, 0.4085], ["O", 0.2085, 0.5108, 0.9334], ["In", 0.3391, 0.0276, 0.1212], ["O", 0.6265, 0.3593, 0.3325], ["Ba", 0.0255, 0.3075, 0.8126], ["In", 0.1396, 0.8455, 0.8912], ["O", 0.8096, 0.4006, 0.1589], ["In", 0.8941, 0.0736, 0.2719], ["O", 0.1336, 0.3664, 0.1475], ["O", 0.5787, 0.8993, 0.4269], ["In", 0.4278, 0.9126, 0.4904], ["In", 0.2804, 0.1574, 0.854], ["O", 0.1792, 0.1835, 0.7], ["Ba", 0.9485, 0.8777, 0.4771], ["O", 0.2732, 0.679, 0.124], ["In", 0.7983, 0.225, 0.6561], ["O", 0.1482, 0.2204, 0.9519], ["O", 0.2019, 0.299, 0.36], ["O", 0.7401, 0.0898, 0.0168], ["O", 0.4672, 0.1214, 0.2131], ["O", 0.6828, 0.1311, 0.5705], ["Ba", 0.8797, 0.773, 0.7642], ["Ba", 0.6318, 0.46, 0.6072], ["In", 0.0764, 0.0372, 0.7147], ["Ba", 0.7737, 0.4785, 0.9157], ["O", 0.8728, 0.3618, 0.5807], ["Ba", 0.9588, 0.0795, 0.9909], ["In", 0.7021, 0.9725, 0.5207], ["O", 0.557, 0.594, 0.3257], ["O", 0.0225, 0.4588, 0.4281], ["O", 0.6423, 0.5416, 0.0806], ["In", 0.4658, 0.2461, 0.104], ["Ba", 0.3927, 0.7099, 0.2871], ["O", 0.1091, 0.4697, 0.6882], ["In", 0.1349, 0.5986, 0.0677], ["O", 0.4278, 0.0667, 0.787]]}, "structure_after_r2scan": {"lattice_angstrom": [[12.336, -0.565, 0.056], [-0.565, 12.324, -0.347], [0.056, -0.347, 12.241]], "sites_fractional": [["O", 0.785, 0.5472, 0.3391], ["In", 0.3412, 0.8025, 0.0155], ["O", 0.9691, 0.9731, 0.1779], ["O", 0.0816, 0.7434, 0.7472], ["Ba", 0.5231, 0.7371, 0.7725], ["In", 0.1526, 0.4595, 0.3232], ["O", 0.4954, 0.5404, 0.7385], ["Ba", 0.2255, 0.0798, 0.4707], ["O", 0.3963, 0.8292, 0.6253], ["O", 0.4987, 0.3565, 0.5402], ["Ba", 0.6217, 0.9714, 0.1922], ["O", 0.4026, 0.3873, 0.1349], ["In", 0.9793, 0.3825, 0.1117], ["O", 0.6933, 0.7809, 0.1648], ["O", 0.0628, 0.7168, 0.9702], ["Ba", 0.701, 0.7324, 0.3667], ["Ba", 0.5055, 0.2025, 0.6803], ["Ba", 0.0495, 0.2822, 0.541], ["O", 0.2724, 0.571, 0.3819], ["Ba", 0.1446, 0.8664, 0.2229], ["O", 0.9399, 0.163, 0.7081], ["O", 0.7886, 0.9539, 0.3663], ["In", 0.3573, 0.9334, 0.752], ["Ba", 0.3299, 0.4197, 0.6629], ["O", 0.3747, 0.3031, 0.813], ["O", 0.0007, 0.4942, 0.9638], ["O", 0.1038, 0.9435, 0.5815], ["O", 0.9059, 0.2732, 0.9858], ["O", 0.2196, 0.9276, 0.0286], ["In", 0.2595, 0.3243, 0.0569], ["In", 0.6685, 0.4962, 0.211], ["O", 0.213, 0.0805, 0.244], ["Ba", 0.4212, 0.4274, 0.3544], ["O", 0.874, 0.5706, 0.7467], ["O", 0.4706, 0.7018, 0.9792], ["O", 0.0486, 0.5326, 0.2034], ["In", 0.1099, 0.2018, 0.2713], ["O", 0.3675, 0.1796, 0.0328], ["O", 0.7108, 0.7581, 0.8884], ["In", 0.0295, 0.6024, 0.8264], ["Ba", 0.8186, 0.3437, 0.3606], ["Ba", 0.5601, 0.1864, 0.3987], ["Ba", 0.6653, 0.1006, 0.8843], ["O", 0.9619, 0.6689, 0.5131], ["O", 0.2232, 0.0118, 0.7981], ["O", 0.74, 0.1559, 0.2703], ["In", 0.9508, 0.6026, 0.3418], ["O", 0.7523, 0.8499, 0.5884], ["Ba", 0.1822, 0.7366, 0.5632], ["In", 0.6311, 0.7033, 0.026], ["O", 0.0118, 0.1196, 0.3964], ["O", 0.4208, 0.072, 0.5306], ["O", 0.6372, 0.2554, 0.0199], ["In", 0.9533, 0.5242, 0.5954], ["O", 0.3097, 0.802, 0.8475], ["O", 0.9593, 0.754, 0.2829], ["O", 0.9513, 0.2279, 0.2084], ["In", 0.7767, 0.2218, 0.1116], ["Ba", 0.8886, 0.7968, 0.0938], ["O", 0.6936, 0.2952, 0.7649], ["O", 0.0047, 0.9515, 0.8381], ["O", 0.4171, 0.9023, 0.1399], ["Ba", 0.4469, 0.4857, 0.9457], ["O", 0.2778, 0.8584, 0.3978], ["O", 0.2321, 0.4688, 0.9772], ["In", 0.3366, 0.0461, 0.1318], ["O", 0.5998, 0.3469, 0.2651], ["Ba", 0.067, 0.3262, 0.8351], ["In", 0.1388, 0.8562, 0.8785], ["O", 0.8115, 0.3978, 0.1519], ["In", 0.8833, 0.0722, 0.2822], ["O", 0.14, 0.3443, 0.1757], ["O", 0.5645, 0.8976, 0.4083], ["In", 0.4169, 0.9114, 0.4813], ["In", 0.3078, 0.1562, 0.8705], ["O", 0.1708, 0.1959, 0.668], ["Ba", 0.9473, 0.8784, 0.4631], ["O", 0.2507, 0.7, 0.1224], ["In", 0.8042, 0.2298, 0.6615], ["O", 0.1674, 0.2116, 0.9523], ["O", 0.1983, 0.3113, 0.3903], ["O", 0.7663, 0.0591, 0.044], ["O", 0.4724, 0.1262, 0.2209], ["O", 0.6905, 0.1294, 0.5661], ["Ba", 0.8642, 0.7923, 0.7472], ["Ba", 0.6537, 0.4702, 0.6377], ["In", 0.0778, 0.0515, 0.7134], ["Ba", 0.7796, 0.4296, 0.9286], ["O", 0.852, 0.3696, 0.5752], ["Ba", 0.9917, 0.0843, 0.0078], ["In", 0.6951, 0.9711, 0.5067], ["O", 0.5527, 0.5901, 0.2968], ["O", 0.0086, 0.4648, 0.4217], ["O", 0.6473, 0.5387, 0.0486], ["In", 0.508, 0.2624, 0.1281], ["Ba", 0.3937, 0.7112, 0.2702], ["O", 0.0885, 0.4917, 0.6922], ["In", 0.1358, 0.5866, 0.053], ["O", 0.4564, 0.0568, 0.825]]}, "notes_on_the_results": {"known_limit": "Against 12 measured cases on GaN and SiC, ten of this method's conduction edges were within about 0.8 eV, as often high as low. MgO's was about 3 eV too low, and that of an oxide of Al and Ti 1.5 eV too high. So a change in the barrier for electrons between insulators was no better than predicting none. "}, "run_times": ["r²SCAN and HSE06 on the channel's crystal in our DFT code (8 atoms): 8 s on 16 vCPUs (Intel Xeon).", "melt, quench and vibrations of the glass with PET-MAD, 6 runs (99 atoms): 1,519 to 2,910 s each on 4 vCPUs (AMD EPYC).", "r²SCAN relaxation of the glass in our DFT code, 6 runs (99 atoms): 321 to 1,071 s each on 16 vCPUs (AMD EPYC, Intel Xeon).", "levels of the glass in our DFT code, once with HSE06 and twice with dielectric-dependent PBE0, 6 runs (99 atoms): 305 to 490 s each on 16 vCPUs (AMD EPYC).", "melt and quench of the insulator on the channel with PET-MAD, 10 runs (279 atoms): 739 to 1,458 s each on 16 vCPUs (AMD EPYC, Intel Xeon).", "r²SCAN relaxation of the stack in our DFT code, 10 runs (375 atoms): 306 to 617 s each on 16 vCPUs (AMD EPYC, Intel Xeon)."]}